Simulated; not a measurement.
{"formula": "NaTeI4", "space_group": "I-4m2", "property": "relaxed structure and formation energy", "method": {"name": "r²SCAN+rVV10", "program": "dft"}, "notes": ["The values with spin–orbit coupling rest on a further run, with no atom moved. All the others leave it out.", "The hull is built from a list of measured and predicted phases of these elements, in the same method. Most of those were relaxed by a learned potential and then loosely by DFT, which in a few left the potential's cell as it was.", "The states at the Fermi level are averaged over about 0.1 eV.", "A label such as I1 counts that element's sites, in the structure's order.", "The formation energy is relative to bcc Na, trigonal Te and solid I₂.", "Our list of phases has no other structure of this formula, so none was compared."], "caution": "Some of these results are doubtful; see the notes after them.", "structure": {"cell": {"a": 6.169, "c": 12.284}, "sites": [["Na", "2a", 0, 0, 0], ["Te", "2c", 0, 0.5, 0.25], ["I", "4e", 0, 0, 0.2551], ["I", "4f", 0, 0.5, 0.0106]], "relaxed_in": "r²SCAN+rVV10", "before_relaxation": {"source": "a calculated one from the Alexandria database", "space_group": "I-4m2", "cell": {"a": 6.255, "c": 13.438}, "sites": [["Na", "2a", 0, 0, 0], ["Te", "2c", 0, 0.5, 0.25], ["I", "4e", 0, 0, 0.2459], ["I", "4f", 0, 0.5, 0.0305]]}}, "values": {"formation_energy_eV_per_atom": -0.54, "energy_above_hull_meV_per_atom": 36, "cohesive_energy_eV_per_atom": 2.11, "band_gap_eV": 0.0, "states_at_fermi_level_per_eV_per_atom": 0.16, "unenhanced_sommerfeld_coefficient_mJ_per_K2_per_mol_of_atoms": 0.38, "density_g_per_cm3": 4.68, "volume_Å3_per_atom": 38.96, "magnetic_order": "none", "formation_energy_with_spin_orbit_eV_per_atom": -0.535, "band_gap_with_spin_orbit_eV": 0.0, "states_at_fermi_level_with_spin_orbit_per_eV_per_atom": 0.17, "dimensions_of_bonding": 3, "is_polar": false, "nearest_neighbours_Å": {"Te–I": 2.94, "Na–I": 3.09}, "neighbours": {"Na": "6 I (4 at 3.09 and 2 at 3.13 Å) [NaI₆ octahedron]", "Te": "6 I (2 at 2.94 and 4 at 3.09 Å) [TeI₆ octahedron]", "I1": "2 Te at 3.09 Å and 1 Na at 3.13 Å", "I2": "1 Te at 2.94 Å and 2 Na at 3.09 Å"}, "lowest_mixture_of_other_formulas": [{"formula": "Na2TeI6", "space_group": "P-31c", "share_of_atoms": 0.75, "formation_energy_eV_per_atom": -0.73, "structure_is_by_analogy": true}, {"formula": "TeI4", "space_group": "Pnma", "share_of_atoms": 0.139, "formation_energy_eV_per_atom": -0.13, "structure_is_from": "the Materials Project"}, {"formula": "TeI", "space_group": "C2/m", "share_of_atoms": 0.111, "formation_energy_eV_per_atom": -0.09, "structure_is_from": "the Materials Project"}], "energy_above_that_mixture_meV_per_atom": 36}, "notes_on_the_results": {"notes": ["DFT reaches this structure both by itself and after a learned potential has taken the relaxation's first steps. No distortion of lower symmetry was looked for, except any that an order of spins or orbitals brings, so the crystal may be unstable against one.", "Through its 6 I, Na shares edges with 4 Te, and corners with 4 Na (Na–I–Na 175°). Through its 6 I, Te shares edges with 4 Na, and corners with 4 Te (Te–I–Te 178°).", "No moments survive from a start with parallel spins.", "In our runs, under 1% of the halogen-rich crystals that began from a measured structure were metals without moments. So the real crystal may distort, split its valences or take moments, and have a gap, though HSE06 seldom opened one in such a metal's own structure."], "on_the_method": {"known_error": "On compounds with a large volume per atom in our tests, it missed measured formation enthalpies by 0.06 eV per atom and volumes by 1.7% on average. Its competing phases and elements may have used any of our builds. Put on one zero, their energies agreed within 0.13 meV per atom in nine of ten, but about one magnetic run in fifty ended in another state."}}, "run_times": {"relaxation_and_ground_state": ["The learned potential PET-MAD, first guess at the structure, which DFT may not use (6 atoms): 11 s on 4 vCPUs (AMD EPYC).", "r²SCAN+rVV10 single point, 4 runs (6 atoms): from 14 s (147 k-points, spin-polarised, light settings) to 16 s (36 k-points, spin-polarised) on 4 vCPUs (Intel Xeon), summing to 60 s.", "r²SCAN+rVV10 relaxation, 3 runs (6 atoms): from 14 s (75 k-points, 2 steps) to 48 s (147 k-points, 6 steps) on 4 vCPUs (Intel Xeon), summing to 85 s.", "r²SCAN+rVV10 relaxation (6 atoms, 392 k-points, 5 steps): 14 s on 16 vCPUs (AMD EPYC).", "r²SCAN+rVV10 single point with band energies (6 atoms, 200 k-points, bands at 100 k-points): 12 s on 16 vCPUs (AMD EPYC).", "r²SCAN+rVV10 single point with density of states (6 atoms, 75 k-points, 600-point k-mesh for the density of states): 29 s on 4 vCPUs (Intel Xeon).", "r²SCAN+rVV10+SOC single point with density of states (6 atoms, 75 k-points, 600-point k-mesh for the density of states): 13 s on 16 vCPUs (AMD EPYC).", "Together these used 23 vCPU-minutes."]}}